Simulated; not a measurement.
{"formula": "FeCo2AlC", "space_group": "P4/mmm", "property": "Bader charges", "method": {"name": "r²SCAN, with Bader's analysis of the density", "program": "our DFT code", "known_error": "In our tests on over 100 crystals, our DFT code's and VASP's mean charges of an element differed by 0.01 e in the median, and by about 0.3 e at most, in perchlorates, where our DFT code's match a calculation with all the electrons."}, "notes": ["A Bader charge is not an oxidation state: in a salt it's usually smaller, and in an alloy it also counts how the atoms share the space.", "Our own script averages the atoms' charges, and gives any maximum of the density on a bond between two like atoms of a non-metal or metalloid to those atoms.", "Electrons between the atoms, as in an electride, count as an atom's unless the density has a maximum there.", "The remaining notes are on the crystal's structure and ground state.", "r²SCAN puts the magnetic metals Cr, Fe and Co too low in energy beside many of their compounds, so one that has been made can seem unstable, most of all where that element is among its competing phases.", "r²SCAN can give a metal moments that are too large, or that the real one lacks, and can choose the wrong order."], "caution": "The crystal's structure or ground state is in some doubt; see the notes after the results.", "structure": {"cell": {"a": 3.708, "c": 3.765}, "sites": [["Fe", "1a", 0, 0, 0], ["Co", "2e", 0, 0.5, 0.5], ["Al", "1c", 0.5, 0.5, 0], ["C", "1b", 0, 0, 0.5]], "relaxed_in": "r²SCAN", "starting_structure": "a calculated one from the Alexandria database"}, "values": {"mean_charges_e": {"Fe": 0.01, "Co": -0.2, "Al": 1.62, "C": -1.23}, "mean_basin_volumes_Å3": {"Fe": 12.1, "Co": 12.2, "Al": 7.4, "C": 7.9}}, "ground_state": {"method": "r²SCAN", "program": "our DFT code", "energy_above_hull_meV_per_atom": 256, "magnetic_order": "antiferromagnetic"}, "notes_on_the_results": {"notes": ["The remaining notes are on the crystal's structure and ground state.", "In its magnetic order, a distortion strains the crystal by up to 0.7% and shifts atoms by up to 0.02 Å, which is averaged out in the structure that is given."]}, "run_times": {"this_property": ["Our DFT code, r²SCAN single point with Bader charges (10 atoms, 1,000 k-points, spin-polarised): 74 s on 16 vCPUs (Intel Xeon)."]}}